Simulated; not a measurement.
{"formula": "KAg2IrF8", "space_group": "P2/m", "property": "electric field gradients and quadrupole couplings", "method": {"name": "r²SCAN", "program": "dft", "known_error": "These runs use the DFT code's usual PAW data, as the ground state did."}, "notes": ["The gradients are for atoms at rest. Vzz is the tensor's principal value of largest size. A coupling is the size of eQVzz/h, for the isotope's tabulated quadrupole moment Q (Stone, IAEA, INDC(NDS)-0833, 2021). A site's number counts its element's sites in the structure's order.", "Spin–orbit coupling is left out, which can move the gradients at and beside Ir. In our tests it moved some heavy elements' by next to nothing, and Bi's in Bi₂Se₃ by over half.", "The gradients are those of the magnetic state, whose order, uneven filling of the orbitals or slight distortion can give a site a gradient or an asymmetry that the structure's symmetry forbids. Where it makes a site's atoms differ, the largest is given. An NQR line leaves out the hyperfine field of that order, which would split it.", "The gradient at Ir depends on how its open d shell is filled, which spin–orbit coupling, left out here, can change. In our tests on four salts of Fe with nearly degenerate d orbitals, the splittings were mostly 1.6 to 3 times too large.", "The remaining notes are on the crystal's structure and ground state.", "Without a U, r²SCAN can turn an insulating oxide or halide with moments into a metal.", "The magnetic orders were compared without spin–orbit coupling, which is strong on Ir, and can change which is lowest.", "r²SCAN can give a metal moments that are too large, or that the real one lacks, and can choose the wrong order."], "caution": "Some of these results are doubtful; see the notes after them.", "values": {"sites": {"K": {"Vzz_1e21_V_per_m2": -2.4, "asymmetry": 0.37, "isotope": "39K", "quadrupole_coupling_size_MHz": 3.51, "highest_NQR_line_MHz": 1.79}, "Ag": {"Vzz_1e21_V_per_m2": 5.62, "asymmetry": 0.02}, "Ir": {"Vzz_1e21_V_per_m2": -32.0, "asymmetry": 0.11, "Vzz_axis": "at 88° to its shortest bond (to F)", "isotope": "191Ir", "quadrupole_coupling_size_MHz": 632, "highest_NQR_line_MHz": 317}, "F1": {"Vzz_1e21_V_per_m2": 12.6, "asymmetry": 0.1}, "F2": {"Vzz_1e21_V_per_m2": 15.8, "asymmetry": 0.55}, "F3": {"Vzz_1e21_V_per_m2": 16.3, "asymmetry": 0.38}}}, "structure": {"cell": {"a": 4.544, "b": 7.393, "c": 5.38, "beta": 98.87}, "sites": [["K", "1a", 0, 0, 0], ["Ag", "2l", 0.5, 0.2437, 0.5], ["Ir", "1b", 0, 0.5, 0], ["F", "2m", 0.4766, 0, 0.7318], ["F", "2n", 0.3827, 0.5, 0.2324], ["F", "4o", 0.0946, 0.3127, 0.7779]], "relaxed_in": "r²SCAN", "starting_structure": "a calculated one from the Alexandria database"}, "ground_state": {"method": "r²SCAN", "program": "dft", "energy_above_hull_meV_per_atom": 51, "magnetic_order": "ferromagnetic"}, "notes_on_the_results": {"notes": ["By Löwdin's projections in the DFT code, Ir's d orbitals hold 6.67 electrons, and dxy + dx²−y² − (dxz + dyz)/2 − dz² is −0.61, with z along the axis of Vzz. These counts move charge from anions to cations, so they compare only between sites with like neighbours, and to about 0.03 electron. A positive imbalance makes Vzz more positive, but uneven p orbitals, which aren't counted, often outweigh it.", "The gradient at Ir is less sure than the known error says.", "At K, Ag, F1, F2 and F3, a coarser mesh of k-points may change the gradient by up to a quarter, or by 0.04 × 10²¹ V/m² where it is small.", "The remaining notes are on the crystal's structure and ground state.", "We don't give the band gap with spin–orbit coupling, which is in doubt."]}, "run_times": {"this_property": ["r²SCAN single point with electric field gradients (12 atoms, 1,008 k-points, spin-polarised): 75 s on 16 vCPUs (Intel Xeon).", "r²SCAN single point with electric field gradients on a coarser k-mesh as a check (12 atoms, 540 k-points, spin-polarised): 64 s on 16 vCPUs (Intel Xeon).", "r²SCAN single point (12 atoms, 576 k-points, spin-polarised): 1.9 min on 16 vCPUs (Intel Xeon).", "Together these used 67 vCPU-minutes."]}}